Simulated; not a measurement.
{"formula": "CeSbTe", "space_group": "P4/nmm", "property": "relaxed structure and formation energy", "method": {"name": "r²SCAN+rVV10", "program": "dft", "known_error": "On compounds with a large volume per atom in our tests, it missed measured formation enthalpies by 0.06 eV per atom and volumes by 1.7% on average."}, "notes": ["A learned potential took the relaxation's first steps, and DFT finished it. No distortion of lower symmetry was looked for, except any that an order of spins or orbitals brings, so the crystal may be unstable against one.", "The values with spin–orbit coupling rest on a further run, with no atom moved and the spins started along c. All the others leave it out.", "The hull is built from a list of measured and predicted phases of these elements, in the same method. Most of those were relaxed by a learned potential and then loosely by DFT, which in a few left the potential's cell as it was.", "The states at the Fermi level are averaged over about 0.1 eV.", "The formation energy is relative to fcc Ce, rhombohedral Sb and trigonal Te.", "Our list of phases has no other structure of this formula, so none was compared.", "The relaxed crystal is itself among the listed phases, one from the Materials Project.", "r²SCAN leaves the 4f electron of trivalent Ce at the Fermi level, which can make an insulator a metal. A partly filled 4f shell has several states in r²SCAN, and a calculation can end in one that is up to 0.1 eV per atom above the lowest.", "r²SCAN+rVV10 can give a metal moments that are too large, or that the real one lacks, and can choose the wrong order.", "The moment on Ce is the spin alone, without the orbital moment, which opposes the spin and is usually larger."], "caution": "Some of these results are doubtful; see the notes after them.", "values": {"formation_energy_eV_per_atom": -1.389, "energy_above_hull_meV_per_atom": 0, "cohesive_energy_eV_per_atom": 4.6, "band_gap_eV": 0.0, "states_at_fermi_level_per_eV_per_atom": 0.62, "unenhanced_sommerfeld_coefficient_mJ_per_K2_per_mol_of_atoms": 1.46, "density_g_per_cm3": 7.22, "volume_Å3_per_atom": 29.87, "magnetic_order": "antiferromagnetic", "kind_of_order_is_decided_in_this_method": false, "net_moment_μB_per_formula_unit": 0.0, "formation_energy_with_spin_orbit_eV_per_atom": -1.387, "band_gap_with_spin_orbit_eV": 0.0, "states_at_fermi_level_with_spin_orbit_per_eV_per_atom": 0.66, "dimensions_of_bonding": 3, "is_polar": false, "nearest_neighbours_Å": {"Sb–Sb": 3.09, "Ce–Te": 3.21}, "neighbours": {"Ce": "5 Te (4 at 3.21 and 1 at 3.32 Å) and 4 Sb at 3.39 Å", "Sb": "4 Sb at 3.09 Å and 4 Ce at 3.39 Å", "Te": "5 Ce (4 at 3.21 and 1 at 3.32 Å) [TeCe₅ square pyramid]"}, "lowest_mixture_of_other_formulas": [{"formula": "Ce2SbTe3", "space_group": "P-4m2", "share_of_atoms": 0.667, "formation_energy_eV_per_atom": -1.458, "structure_is_from": "Alexandria"}, {"formula": "CeSb2", "space_group": "Cmce", "share_of_atoms": 0.333, "formation_energy_eV_per_atom": -0.947, "structure_is_from": "the Materials Project"}], "energy_above_that_mixture_meV_per_atom": -101}, "measured": ["Measured at an unlisted temperature, in space group Pnma: a = 19.040 Å, b = 4.352 Å and c = 4.366 Å (Wang et al., Journal of Alloys and Compounds 314, 132, 2001; COD 1526918). The relaxed volume is 0.9% smaller. The relaxed crystal is more symmetric than the measured one: its cell's shape differs by strains of up to 0.9%, and its atoms are displaced by up to 0.07 Å. The measured crystal has twice as many atoms in its primitive cell.", "The measured magnetic order is antiferromagnetic, k = (0, 0, 1/2), at 1.5 K, by neutron diffraction, on a powder (Schoop et al., arXiv:1707.03408, 2017).", "The measured Néel temperature is 2.75 K, by magnetic susceptibility, on a single crystal (Schoop et al., arXiv:1707.03408, 2017).", "The measured direction of the moments is along c, at 1.5 K, by neutron diffraction, on a powder (Schoop et al., arXiv:1707.03408, 2017).", "A real order can be non-collinear, or repeat over a longer distance than any of the few arrangements that are calculated.", "Measured on CeSbTe (Pnma): volume 30.15 Å³/atom (diffraction)."], "structure": {"origin_choice": 2, "cell": {"a": 4.364, "c": 9.408}, "sites": [["Ce", "2c", 0.25, 0.25, 0.2759], ["Sb", "2a", 0.75, 0.25, 0], ["Te", "2c", 0.25, 0.25, 0.6285]], "relaxed_in": "r²SCAN+rVV10", "before_relaxation": {"source": "a calculated one from the Materials Project", "space_group": "P4/nmm", "origin_choice": 2, "cell": {"a": 4.385, "c": 9.453}, "sites": [["Ce", "2c", 0.25, 0.25, 0.2748], ["Sb", "2a", 0.75, 0.25, 0], ["Te", "2c", 0.25, 0.25, 0.6289]]}}, "notes_on_the_results": {"notes": ["The magnetic order is undecided, since the states that were compared may fill their orbitals differently."]}, "run_times": {"relaxation_and_ground_state": ["The learned potential PET-MAD, first guess at the structure, which DFT may not use (6 atoms): 12 s on 4 vCPUs (AMD EPYC).", "r²SCAN+rVV10 single point, 8 runs: from 23 s (6 atoms, 192 k-points, light settings) to 93 s (6 atoms, 486 k-points, spin-polarised) on 4 vCPUs, summing to 7.6 min.", "r²SCAN+rVV10 single point, 3 runs (12 atoms, spin-polarised): from 19 s (96 k-points, light settings) to 45 s (240 k-points) on 16 vCPUs (AMD EPYC), summing to 93 s.", "r²SCAN+rVV10 relaxation, 3 runs (spin-polarised): from 43 s (6 atoms, 216 k-points, 6 steps) to 74 s (6 atoms, 486 k-points, 5 steps) on 16 vCPUs (AMD EPYC), summing to 3.0 min.", "r²SCAN+rVV10 single point with band energies (12 atoms, 240 k-points, bands at 123 k-points, spin-polarised): 82 s on 16 vCPUs (AMD EPYC).", "r²SCAN+rVV10 single point with density of states (12 atoms, 75 k-points, 600-point k-mesh for the density of states, spin-polarised): 25 s on 16 vCPUs (AMD EPYC).", "r²SCAN+rVV10+SOC single point with density of states (12 atoms, 75 k-points, 600-point k-mesh for the density of states): 9.7 min on 16 vCPUs (AMD EPYC).", "Together these used 4.8 vCPU-hours."]}}